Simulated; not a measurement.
{"formula": "CaScAg4", "space_group": "Cmmm", "property": "electric field gradients and quadrupole couplings", "method": {"name": "r²SCAN", "program": "dft", "known_error": "In our tests on 74 crystals, 83 quadrupole couplings of various elements lay typically 10% from the measured ones, and within 25% four times in five, though small ones can be far off."}, "notes": ["The gradients are for atoms at rest. Vzz is the tensor's principal value of largest size. A coupling is the size of eQVzz/h, for the isotope's tabulated quadrupole moment Q (Stone, IAEA, INDC(NDS)-0833, 2021). A site's number counts its element's sites in the structure's order."], "caution": "Some of these results are doubtful; see the notes after them.", "structure": {"cell": {"a": 5.136, "b": 9.127, "c": 5.126}, "sites": [["Ca", "2a", 0, 0, 0], ["Sc", "2c", 0.5, 0, 0.5], ["Ag", "4i", 0, 0.334, 0], ["Ag", "4j", 0, 0.1745, 0.5]], "relaxed_in": "r²SCAN", "starting_structure": "a calculated one from the Alexandria database"}, "values": {"sites": {"Ca": {"Vzz_1e21_V_per_m2": 1.03, "asymmetry": 0.0, "isotope": "43Ca", "quadrupole_coupling_size_MHz": 1.02, "highest_NQR_line_MHz": 0.219}, "Sc": {"Vzz_1e21_V_per_m2": -0.14, "asymmetry": 0.79, "Vzz_axis": "along b (towards a neighbouring Ag)", "isotope": "45Sc", "quadrupole_coupling_size_MHz": 0.768, "highest_NQR_line_MHz": 0.154}, "Ag1": {"Vzz_1e21_V_per_m2": 3.15, "asymmetry": 0.53}, "Ag2": {"Vzz_1e21_V_per_m2": 3.27, "asymmetry": 0.58}}}, "ground_state": {"method": "r²SCAN", "program": "dft", "energy_above_hull_meV_per_atom": 69, "magnetic_order": "none"}, "notes_on_the_results": {"notes": ["At Sc, a coarser mesh of k-points changes the gradient by 5%.", "At Ca, Ag1 and Ag2, a coarser mesh of k-points may change the gradient by up to a quarter, or by 0.04 × 10²¹ V/m² where it is small."]}, "run_times": {"this_property": ["r²SCAN single point with electric field gradients (6 atoms, 3,200 k-points): 19 s on 16 vCPUs (AMD EPYC).", "r²SCAN single point with electric field gradients (6 atoms, 1,600 k-points): 31 s on 4 vCPUs (AMD EPYC).", "Together these used 7.1 vCPU-minutes."]}}